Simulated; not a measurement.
{"formula": "CdZnO2", "space_group": "Pna2_1", "property": "point defect", "of": {"defect": "Zn on Cd's site"}, "method": {"name": "r²SCAN supercell at one k-point, searched from several starting structures in PBEsol, corrected for its size, and set against HSE06's band edges", "program": "VASP 6.6.1, with our DFT code for the band edges and the permittivity, and pydefect 0.10.1 for the correction"}, "notes": ["Charges from +2 to −2 were calculated, in a supercell of 64 atoms whose images lie 10.6 Å apart. There, at one mean-value k-point, away from Γ, VASP relaxed 17 defect structures with PBEsol, and then, with r²SCAN, the best at each charge that the defect held. A relaxation stops, often at its first step in the second functional, once it is predicted to gain under 4 meV more in the first or 8 meV in the second, and that gain is counted. One that runs out of steps may have up to 50 meV left. The size correction (after Kumagai and Oba) uses a static permittivity of 10.1 to 11.1 by axis, from our DFT code's perturbation theory with r²SCAN. That functional gives this crystal a direct gap of only 0.48 eV, so the permittivity is a rough one, from a coarse k-mesh that avoids the points of high symmetry.", "An electron that might trap itself beside it wasn't sought. Only the nearest neighbours are listed, so longer bonds may be left out.", "The remaining notes are on the crystal's structure and ground state.", "The gap of an oxide of Zn, Cd, In or tetravalent Sn in r²SCAN is often half the real one."], "caution": "Some of these results are doubtful; see the notes after them.", "values": {"host_band_gap_eV": 1.6, "stable_charges": [0], "transition_levels": [], "formation_energy_with_fermi_level_at_valence_band_top_eV": {"0": -0.07}, "formation_energy_with_fermi_level_in_mid_gap_eV": -0.07, "growth_for_these_energies": {"favours_the_defect": "most", "chemical_potentials_from_elements_at_0_K_eV": {"Zn": -0.76, "Cd": 0.0}, "in_equilibrium_with": ["the phases into which the crystal would decompose, in its place", "solid CdO from the Materials Project", "solid ZnO from the Materials Project"]}}, "structure": {"cell": {"a": 5.896, "b": 6.891, "c": 5.452}, "sites": [["Cd", "4a", 0.0898, 0.1229, 0], ["Zn", "4a", 0.0765, 0.6266, 0.0028], ["O", "4a", 0.0614, 0.6076, 0.3634], ["O", "4a", 0.1004, 0.1423, 0.4069]], "relaxed_in": "r²SCAN", "starting_structure": "a calculated one from the Alexandria database"}, "ground_state": {"method": "r²SCAN", "program": "our DFT code", "energy_above_hull_meV_per_atom": 41, "magnetic_order": "none"}, "notes_on_the_results": {"notes": ["Aligned by the mean electrostatic potential, HSE06's valence-band top lies 0.81 eV below r²SCAN's, and its conduction-band bottom 0.32 eV above r²SCAN's, whose gap is 0.47 eV with the supercell's settings. Unless it is said below, a deep level stays put while those edges move, so its depth changes by that edge's shift.", "The defect is neutral at every Fermi level, with no level in the gap.", "At a charge of 0, it has 4 O at 2.00 to 2.02 Å, where Cd had 4 O at 2.19 to 2.22 Å.", "These energies put the crystal 41 meV per atom above its competing phases of other formulas, so it is taken as level with them, which narrows the chemical potentials' range or fixes them.", "With the Fermi level at the valence-band top, the formation energy is 1.23 eV at a charge of +2. By these runs that charge is never stable, and in a larger cell the defect may not keep it.", "O₂ is taken as no richer than at 1000 K and 1 bar, and all else is at 0 K. When neutral it costs about nothing, so it mixes freely with the host.", "The remaining notes are on the crystal's structure and ground state.", "Learned potentials relaxed some other structures of this formula and put them higher, and DFT didn't calculate them, so one may still be lower."], "on_the_method": {"known_error": "This sort of defect wasn't checked systematically, but donors' levels deeper than 0.1 eV were 0.4 eV from measured ones on average, and anion vacancies' 0.6 eV; formation energies were 0.5 eV off for Schottky and Frenkel pairs, nearly all in halides, and a like calculation of neutral oxygen vacancies was 0.8 eV off."}}, "run_times": {"this_property": ["Our DFT code, r²SCAN single point (16 atoms, 48 k-points): 11 s on 4 vCPUs (AMD EPYC).", "Our DFT code, HSE06 single point (16 atoms, 90 k-points): 1.8 min on 16 vCPUs (AMD EPYC).", "Our DFT code, r²SCAN single point with band energies (16 atoms, 108 k-points, bands at 4 k-points): 20 s on 4 vCPUs (AMD EPYC).", "Our DFT code, r²SCAN DFPT permittivity and Born charges with their ground state (16 atoms, 32 k-points): 2.6 min on 16 vCPUs (AMD EPYC).", "Our DFT code, r²SCAN DFPT Γ-point phonons with their ground state (16 atoms, 32 k-points): 14 min on 16 vCPUs (AMD EPYC).", "pydefect, finite-size charge corrections, 14 runs: 2 to 3 s each on 4 vCPUs, summing to 30 s.", "Its runs, timed or not, include those on the perfect crystal, and any on an element, but not those behind its hull of competing phases."]}}